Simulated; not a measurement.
{"step": "SiH2Cl* → SiHCl* + H*", "face": "hexagonal MoSi₂(10-11)", "about": "Part of a network of reactions for the thermal atomic layer deposition of MoSi2 on itself. The slab was cut from the crystal at rev-vdW-DF2's lattice (a = 4.612, c = 6.600 Å), and is 6.8 Å thick, with its lowest 45% of atoms held and Si outermost. In rev-vdW-DF2 it had the lowest surface energy, by only 0.7%, of 24 endings of 6 low-index faces that aren't polar, each in its smallest cell, at chemical potentials midway between those of the film's equilibria with its two neighbouring solids. In rev-vdW-DF2's tests of this slab with Cl, CO and an adatom, a finer k-mesh than the energies' moved an energy of adsorption by up to 0.02 eV (1.5%), a wider cell (where the site was the same) by 0.02 eV (1.3%), and more held layers by 0.03 eV (2.0%), where the percentages are of those energies' mean size. The solid MoSi2 of a cycle's reactions is the usual form, against which this one's static energy is +0.028 eV an atom in rev-vdW-DF2. The film is taken to be this form of the crystal, though it may grow in another, or be amorphous.", "method": "Plane-wave PAW DFT in our DFT code. rev-vdW-DF2 made the structures and vibrations, from starts that learned potentials proposed, and r²SCAN+rVV10, optB88-vdW and RPBE are single points on those structures. optB88-vdW is close kin to rev-vdW-DF2, so their agreement shows little, and RPBE has no dispersion, so it binds large fragments too weakly. A star marks what is adsorbed. Each fragment is alone in its cell on a clean face, where a film that grows is crowded and rough. Energies are electronic, with no zero-point energy unless they say so. The slab is Mo18Si42, with its lowest 27 atoms held, in a cell of 1.07 nm² by 22.5 Å, with a dipole correction. Its k-mesh is 2×2 shifted for structures and 3×3 for energies, which are extrapolated from a Gaussian smearing of 0.2 eV. Each energy had a search for lower electronic states. rev-vdW-DF2's also tested for a magnet, and the other methods have spin only where it found one. Wavenumbers are with the slab held still, so by the reduced mass the stretch of a bond to one of its atoms is too low, by up to about half where that atom is much the lighter. Reactants and products are each at their lowest found, and apart, from runs that aren't among those timed here. Atoms count as bonded within 1.22 times the sum of their covalent radii plus 0.1 Å, and hollows of different stacking aren't told apart.", "search": "The learned potential PET-MAD began 18 scans and 40 guesses with the bonds half made, and refined the lowest, which it also tried at 24 other places. Another learned potential climbed from 32 copies of the lowest tops. DFT tried 3 of the lowest paths, and a lower one may exist. Moves between sites and conformers are taken to be faster than the step. One calculator jumped between all these structures, which is the likely cause of any warning on its trajectory's energy.", "known_errors": ["Against 15 barriers of small molecules on Ru, Rh, Ir and NiAl, derived from measurements (three are those of functionals that match molecular beams, one of them RPBE), the mean absolute error was 0.41 eV (46% of the mean size) in rev-vdW-DF2, 0.50 (55%) in r²SCAN+rVV10, 0.35 (39%) in optB88-vdW and 0.16 (18%) in RPBE. On average rev-vdW-DF2 put the 7 from the gas 0.56 eV (77%) too low, the 5 splittings on the surface 0.29 eV (31%) too low and the 3 recombinations 0.28 eV (22%) too high. In rev-vdW-DF2, 29 differences between them of over 0.2 eV (0.87 on average) were 58% off, and 86% had the right sign. So rev-vdW-DF2 missed our pass mark (0.2 eV and 25%, with differences under 50% off and 85% right in sign). RPBE met it. Trends between faces are barely tested. No measured case had a halogen, a precursor or a large ligand, or was on Mo or a silicide.", "A random 162 steps were searched again on PET-MAD alone, about three times as hard and from another seed. In rev-vdW-DF2 its top was over 0.1 eV lower (about 14% of a typical barrier) in 24, and that much higher in 11. Only 10 of the lower ones were converged saddles that lead to the products, and those were at most 0.5 eV lower.", "As a test of the program alone, VASP made r²SCAN+rVV10 single points on the same structures for 1099 steps of smaller fragments without spin. Its barriers differed from our DFT code's by a mean 0.004 eV (0.6% of their mean size), and by at most 0.03."], "outcome": "On the lowest proposed path DFT found no saddle, and its start relaxed straight to the products. The top is no stationary point: DFT relaxed it with its reacting coordinates held where PET-MAD's path was highest, and with springs on any other bond within the adsorbate that was about to part.", "top_above_the_reactants_eV": {"rev-vdW-DF2": 0.02, "r²SCAN+rVV10": -0.1, "optB88-vdW": -0.08, "RPBE": 0.0, "range": "0.12 eV, of values near zero (0.12 eV without RPBE)"}, "reaction_energy_eV": {"rev-vdW-DF2": -0.55, "r²SCAN+rVV10": -0.7, "optB88-vdW": -0.68, "RPBE": -0.58, "range": "0.15 eV, 24% of their mean size (0.15 eV without RPBE)", "signs": "agree"}, "rates": {"about": "By transition-state theory, at kT/h over the highest in free energy of the top and the two sides, with no tunnelling, diffusion or count of equivalent paths. Where two fragments meet, a constant is per site, and is to be multiplied by both coverages. The adsorbate's atoms vibrate harmonically on a rigid slab, with imaginary modes and those under 50 cm⁻¹ raised to that, which understates the entropy of what is loosely bound.", "°C": [200, 300, 400], "forward": {"rev-vdW-DF2_zero_point_change_to_the_top_eV": -0.01, "rev-vdW-DF2_prefactor_over_the_top_at_300_°C_per_s": "1.5e+12", "log10_rate_constant_per_s": {"rev-vdW-DF2": [12.1, 12.1, 12.2], "r²SCAN+rVV10": [13.0, 13.1, 13.1], "optB88-vdW": [13.0, 13.0, 12.9], "RPBE": [12.4, 12.3, 12.3], "range": [0.9, 1.0, 0.9], "range_without_RPBE": [0.9, 1.0, 0.9]}}, "backward": {"rev-vdW-DF2_zero_point_change_to_the_top_eV": -0.03, "rev-vdW-DF2_prefactor_over_the_top_at_300_°C_per_s": "1.8e+12", "log10_rate_constant_per_s": {"rev-vdW-DF2": [6.5, 7.5, 8.2], "r²SCAN+rVV10": [5.7, 7.1, 8.0], "optB88-vdW": [6.0, 7.3, 8.0], "RPBE": [6.4, 7.4, 8.2], "range": [0.8, 0.4, 0.2], "range_without_RPBE": [0.8, 0.4, 0.2]}}}, "in_rev-vdW-DF2": {"apart": {"SiH2Cl*": "Si to 2 Mo and 1 Si; H to 1 Mo", "H*": "H to 1 Mo and 1 Si", "SiHCl*": "Si to 1 Mo and 1 Si"}, "along_the_path": {"top": {"eV_against_the_top_on_the_structures_mesh": 0.0, "parting_Si1–H3_Å": 2.17, "bonded": "Si to 1 Mo and 1 Si; H to 1 Mo and 1 Si"}, "after": {"eV_against_the_top_on_the_structures_mesh": -0.16, "parting_Si1–H3_Å": 2.17, "bonded": "Si to 1 Mo and 1 Si; H to 1 Mo and 1 Si"}}, "at_the_top": {"bonds_to_the_slab_Å": {"Si1–Si(s)": [2.35], "Si1–Mo(s)": [2.56], "H3–Si(s)": [1.8], "H3–Mo(s)": [1.81]}, "own_bonds_Å": {"Si1–H2": 1.49, "Si1–Cl4": 2.11}, "bader_charge_e": -0.42, "bader_charges_e": {"Si1": 1.35, "H2": -0.63, "H3": -0.39, "Cl4": -0.75}, "work_function_eV": {"clean": 5.07, "with_it": 5.12}, "d_band_centre_of_the_bonded_atoms_when_clean_eV": -0.1, "largest_move_of_a_slab_atom_Å": 0.75, "wavenumbers_cm-1": "45 78 130 259 279 324 464 556 616 751 1488 2128", "structure_Å": "Si1 0.00 0.00 1.20; H2 -0.28 0.98 2.29; H3 1.93 0.52 0.34; Cl4 0.98 -1.55 2.24; Mo(s) 0.85 0.71 -1.11; Si(s) -1.95 -0.88 0.22; Si(s) 3.30 -0.08 -0.65"}}, "notes": ["In r²SCAN+rVV10, optB88-vdW the top lies below the reactants or the products, so the barrier is only the rise to the higher of those."], "doubts": ["Some of these results are doubtful; see the notes after them."], "notes_on_the_results": {"doubts": ["SiH2Cl* has a pose 0.18 eV lower in rev-vdW-DF2 that counts as broken, though its Si–H distance is only 2.19 Å, so its energy depends on where a bond is taken to end."]}, "run_times": ["a search for a fragment's poses with the learned potential PET-MAD (64 atoms): 183 s on 16 vCPUs (Intel Xeon).", "a search for a step's saddles with the learned potential PET-MAD (64 atoms): 1,003 s on 16 vCPUs (Intel Xeon).", "rev-vdW-DF2 search for a saddle and its ends in our DFT code, with the learned potential PET-MAD choosing the steps, 2 runs (64 atoms): 82 to 508 s each on 16 vCPUs (AMD EPYC, Intel Xeon).", "rev-vdW-DF2 relaxation of a slab in our DFT code (60 atoms): 35 s on 16 vCPUs (Intel Xeon).", "rev-vdW-DF2 single point on a slab in our DFT code, with a search for lower electronic states, 3 runs (60 to 64 atoms): 17 to 448 s each on 16 vCPUs (AMD EPYC, Intel Xeon).", "r²SCAN+rVV10 single point on a slab in our DFT code, with a search for lower electronic states, 2 runs (60 to 64 atoms): 61 to 164 s each on 16 vCPUs (AMD EPYC, Intel Xeon).", "optB88-vdW single point on a slab in our DFT code, with a search for lower electronic states, 2 runs (60 to 64 atoms): 43 to 101 s each on 16 vCPUs (Intel Xeon).", "RPBE single point on a slab in our DFT code, with a search for lower electronic states, 2 runs (60 to 64 atoms): 22 to 34 s each on 16 vCPUs (AMD EPYC, Intel Xeon).", "searches for saddles and their ends with a learned potential, and not DFT (64 atoms): 16 s on one shared H100.", "rev-vdW-DF2 force constants of an adsorbate by finite differences in our DFT code (64 atoms): 259 s on 16 vCPUs (AMD EPYC)."]}